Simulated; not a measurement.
{"formula": "Sr2Ga2Sn3", "space_group": "C2/m", "property": "electric field gradients and quadrupole couplings", "method": {"name": "r²SCAN", "program": "dft", "known_error": "In our tests on 74 crystals, 83 quadrupole couplings of various elements lay typically 10% from the measured ones, and within 25% four times in five, though small ones can be far off."}, "notes": ["The gradients are for atoms at rest. Vzz is the tensor's principal value of largest size. A coupling is the size of eQVzz/h, for the isotope's tabulated quadrupole moment Q (Stone, IAEA, INDC(NDS)-0833, 2021). A site's number counts its element's sites in the structure's order.", "Spin–orbit coupling is left out, which can move the gradients at and beside Sn. In our tests it moved some heavy elements' by next to nothing, and Bi's in Bi₂Se₃ by over half."], "caution": "Some of these results are doubtful; see the notes after them.", "values": {"sites": {"Sr": {"Vzz_1e21_V_per_m2": 2.55, "asymmetry": 0.71, "isotope": "87Sr", "quadrupole_coupling_size_MHz": 18.8, "highest_NQR_line_MHz": 3.0}, "Ga": {"Vzz_1e21_V_per_m2": 4.51, "asymmetry": 0.06, "Vzz_axis": "at 84° to its shortest bond (to Ga)", "isotope": "69Ga", "quadrupole_coupling_size_MHz": 18.6, "highest_NQR_line_MHz": 9.33}, "Sn1": {"Vzz_1e21_V_per_m2": -27.7, "asymmetry": 0.5}, "Sn2": {"Vzz_1e21_V_per_m2": -12.6, "asymmetry": 0.47}}}, "structure": {"cell": {"a": 11.777, "b": 4.547, "c": 7.398, "beta": 105.79}, "sites": [["Sr", "4i", 0.3623, 0, 0.224], ["Ga", "4i", 0.0908, 0, 0.4319], ["Sn", "2a", 0, 0, 0], ["Sn", "4i", 0.3352, 0, 0.7207]], "relaxed_in": "r²SCAN", "starting_structure": "a calculated one from the Alexandria database"}, "ground_state": {"method": "r²SCAN", "program": "dft", "energy_above_hull_meV_per_atom": 56, "magnetic_order": "none"}, "notes_on_the_results": {"notes": ["By Löwdin's projections, Ga's p orbital along the axis of Vzz holds 0.67 electrons, and the two across it 0.73 each on average. These counts move charge from anions to cations, so they compare only between sites with like neighbours, and to about 0.03 electron. In our tests an imbalance of under 0.2 electron followed the gradient poorly.", "At Sr, Sn1 and Sn2, a coarser mesh of k-points may change the gradient by up to a quarter, or by 0.04 × 10²¹ V/m² where it is small."]}, "run_times": {"this_property": ["r²SCAN single point with electric field gradients, 2 runs (7 atoms): 12 s (960 k-points) and 29 s (2,160 k-points) on 16 vCPUs (AMD EPYC).", "r²SCAN single point (7 atoms, 576 k-points): 12 s on 16 vCPUs (AMD EPYC).", "Together these used 14 vCPU-minutes."]}}